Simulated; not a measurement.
{"formula": "YRh", "space_group": "Cmcm", "property": "Bader charges", "method": {"name": "r²SCAN, with Bader's analysis of the density", "program": "our DFT code", "known_error": "In our tests on over 100 crystals, our DFT code's and VASP's mean charges of an element differed by 0.01 e in the median, and by about 0.3 e at most, in perchlorates, where our DFT code's match a calculation with all the electrons."}, "notes": ["A Bader charge is not an oxidation state: in a salt it's usually smaller, and in an alloy it also counts how the atoms share the space.", "Our own script averages the atoms' charges, and gives any maximum of the density on a bond between two like atoms of a non-metal or metalloid to those atoms.", "Electrons between the atoms, as in an electride, count as an atom's unless the density has a maximum there."], "values": {"mean_charges_e": {"Y": 1.6, "Rh": -1.6}, "mean_basin_volumes_Å3": {"Y": 15.6, "Rh": 26.5}}, "structure": {"cell": {"a": 3.81, "b": 10.61, "c": 4.166}, "sites": [["Y", "4c", 0, 0.1424, 0.25], ["Rh", "4c", 0, 0.416, 0.25]], "relaxed_in": "r²SCAN", "starting_structure": "a calculated one from the Alexandria database"}, "ground_state": {"method": "r²SCAN", "program": "our DFT code", "energy_above_hull_meV_per_atom": 66, "magnetic_order": "none"}, "notes_on_the_results": {"notes": ["The remaining notes are on the crystal's structure and ground state.", "The crystal lies 66 meV per atom above another structure of this formula, a measured one (COD 2310893) in space group Pm-3m."]}, "run_times": {"this_property": ["Our DFT code, r²SCAN single point with Bader charges (4 atoms, 2,700 k-points): 30 s on 4 vCPUs (AMD EPYC)."]}}